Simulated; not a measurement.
{"material": "amorphous SiO₂/largely crystalline HfO₂ with an oxide layer of 50% C and 50% Dy", "family": "dipole layers between amorphous silica and largely crystalline hafnia", "design": {"dopant": "Dy", "codopant": "C", "share": 50}, "added_cations_1e14_per_cm2": {"C": 3.63, "Dy": 3.63}, "method": "Learned potentials made this structure. NEP89 quenched the two films, and PET-MAD relaxed them, and then, with every mass set to 25 u, melted the middle of the stack at 5000 K, held it at 3200 K for 4.5 ps, cooled it to 1400 K in 9 ps and then to 100 K, and relaxed it. r²SCAN in our DFT code at 500 eV (PAW, Γ point, dipole correction) then relaxed it for up to 12 steps, towards 0.12 eV/Å. Atoms tagged 0 stayed where the potentials put them, and those tagged 2 moved as one body. The undoped stacks' and crystalline oxides' values were calculated beforehand in our DFT code, with the same PAW files. A threshold shift is the vacuum step of a blank, which is the same stack with a layer of HfO₂, less this stack's. The learned potential is poor for open 4f shells, so it melted Y in place of Dy, and only the DFT relaxation tells the two apart. There Dy is trivalent, with its 4f electrons held in the core, so their levels are left out of the gap. In trials with C alone, no chain of bonds joined the silica to the hafnia in 12 of 16 cells. The shift of such a cell is that of two separate faces with the oxide between them, and not of a bonded gate stack. About half of the carbon was free CO₂.", "check_against_measurements": "This method missed its check: for six elements, differences between mean shifts were 0.32 V off, where 0.25 was allowed and predicting no change gives 0.44. That supports a large change's direction, and not its size. The other quantities are unchecked. No measured shift was compared for C. Measured with Dy alone, in other stacks: about −0.25 V from a 1 nm cap, of which an unknown share reached the interface (Van Elshocht et al., Journal of Vacuum Science and Technology B 27, 209, 2009).", "limits": "There is no silicon channel, gate metal or fixed charge, and the layer was put at the interface by hand. The potentials have no explicit long-range electrostatics. PET-MAD's energies favour large dipoles more than r²SCAN's do, so it probably exaggerates differences between layers. The slab's free faces can set its gap. The melt's height is fixed by an assumed volume for each oxide, which the added thickness mostly repeats.", "note": "This is one small glass. Its step scatters from glass to glass by 0.6 to 1.2 V, depending on the layer, so only the mean of many is a prediction. A state's shares are as our DFT code divides it among the atoms, and another division would give other shares.", "caution": "Some of these results are doubtful; see the notes after them.", "zero_of_the_shifts": "The blank only adds HfO₂ to HfO₂, which should shift nothing, yet its vacuum step lies 0.26 ± 0.05 V from that of the stack with no layer, for an unknown cause. So the zero of these shifts is unsure by about that much, and those from the blank were mostly more negative than the measured ones.", "threshold_shift_of_all_cells_V": {"mean": -0.302, "standard_error": 0.087, "cells": 124, "mean_from_the_stack_with_no_layer": -0.033}, "r2SCAN": {"vacuum_step_hafnia_less_silica_eV": -1.121, "slab_gap_eV": 3.905, "highest_filled_state_shares": {"O": 0.95, "Si": 0.0, "Hf": 0.04, "C": 0.0, "Dy": 0.01}, "lowest_empty_state_shares": {"O": 0.39, "Si": 0.0, "Hf": 0.61, "C": 0.0, "Dy": 0.0}, "threshold_shift_V": -0.523, "largest_force_left_eV_per_angstrom": 0.088, "dopants": {"C": {"effective_coordination_number": 2.7, "oxygen_bond_angstrom": 1.252, "share_of_its_oxygens_on_Si": 0.09, "share_of_its_oxygens_on_Hf": 0.27}, "Dy": {"effective_coordination_number": 5.17, "oxygen_bond_angstrom": 2.243, "share_of_its_oxygens_on_Si": 0.3, "share_of_its_oxygens_on_Hf": 0.45}}, "Si_O_Si_bridges": 42, "oxygens_on_one_Si": 12, "O_O_bonds": 0}, "structure_from_the_learned_potentials": {"cell_angstrom": [10.5, 10.5, 30.0], "elements": "O O O O O O Si Si Si O O O Si O Si Si Si Si O O O O O Si O O O Si O O Si O O O Si O O O Si O O Si O O O O O Si Si O Si O O O O O Si O O Si O Si O Si Si Si O O Si O O O O Hf Hf O Hf Hf O O Hf O O O Hf O O O O O O O Hf O Hf O O O O O Hf Hf O O O Hf Hf Hf O Hf O Hf O O O Hf O Hf O O O O O Hf O O O O O Hf O O Hf O Hf O O O Hf O O Hf Hf O O C O Dy Dy Dy C O O O O O O O O C O O Dy O O C", "tags": "1100110000001101000110000111010110110110110000010000101110000101010101111222211212222121212221212122212221121111211212122121111222121111111122121111111111111111111111", "positions_angstrom": [[1.326, 2.969, 11.39], [3.113, 4.579, 10.152], [2.245, 6.961, 6.068], [9.739, 0.756, 5.281], [6.492, 7.572, 16.001], [7.723, 10.255, 9.752], [4.377, 3.445, 6.849], [8.325, 4.834, 6.629], [2.793, 5.748, 6.996], [3.972, 4.904, 6.217], [1.731, 2.239, 8.919], [9.006, 8.667, 5.609], [3.266, 8.824, 16.507], [5.73, 1.762, 17.564], [6.05, 4.673, 8.857], [8.07, 8.762, 13.039], [5.438, 9.182, 6.685], [8.047, 7.608, 6.406], [8.058, 1.578, 7.052], [2.361, 0.587, 10.749], [8.805, 7.411, 12.526], [2.16, 9.079, 7.818], [0.265, 2.458, 6.858], [9.608, 6.411, 8.64], [4.755, 3.789, 8.409], [7.503, 2.601, 11.708], [2.701, 4.958, 12.611], [7.715, 8.626, 16.132], [3.973, 8.956, 6.01], [9.718, 4.965, 12.61], [6.451, 1.424, 6.93], [3.901, 0.036, 12.802], [3.851, 2.506, 11.679], [10.213, 9.863, 7.488], [9.213, 10.249, 10.53], [10.16, 1.173, 10.632], [1.187, 9.284, 5.411], [5.44, 5.951, 9.634], [3.842, 0.864, 11.435], [9.506, 5.06, 7.742], [9.501, 6.234, 10.247], [2.806, 3.76, 11.513], [5.422, 9.258, 8.328], [1.712, 4.614, 7.468], [3.032, 2.526, 6.735], [6.487, 8.022, 6.279], [5.645, 2.652, 6.217], [3.802, 6.014, 9.767], [9.346, 2.083, 6.192], [3.34, 6.514, 8.308], [2.411, 8.58, 6.282], [6.914, 4.845, 7.476], [1.706, 8.98, 16.223], [8.411, 7.38, 8.015], [10.428, 9.341, 9.88], [6.445, 8.738, 12.904], [1.223, 1.672, 10.35], [0.404, 7.352, 8.412], [8.251, 6.157, 5.692], [1.647, 2.975, 7.49], [6.047, 0.08, 6.126], [2.495, 6.594, 12.308], [5.942, 1.275, 8.462], [9.861, 6.36, 11.861], [10.173, 9.781, 5.867], [6.09, 10.424, 9.34], [8.738, 3.546, 5.708], [8.81, 9.918, 12.076], [0.667, 8.96, 8.432], [5.081, 0.224, 10.574], [3.322, 7.002, 10.936], [4.264, 9.578, 15.462], [2.628, 2.439, 15.566], [2.119, 4.366, 23.187], [9.116, 4.36, 23.193], [0.367, 0.225, 22.895], [0.372, 6.95, 24.288], [5.392, 6.612, 17.398], [7.111, 0.516, 19.616], [7.37, 5.476, 22.908], [7.626, 2.185, 20.586], [7.37, 0.226, 22.902], [5.621, 5.806, 24.719], [0.351, 2.947, 22.704], [3.868, 1.697, 24.288], [8.516, 2.208, 14.906], [2.117, 0.557, 24.705], [9.107, 9.246, 21.117], [5.616, 2.994, 24.672], [9.476, 1.456, 20.545], [2.127, 8.25, 24.651], [3.886, 8.199, 22.699], [0.363, 1.698, 24.287], [5.845, 6.787, 21.119], [3.877, 6.952, 24.287], [0.403, 3.782, 18.721], [9.123, 8.247, 24.665], [1.619, 5.039, 17.339], [2.123, 5.81, 24.711], [2.11, 2.997, 24.654], [5.622, 9.612, 23.183], [0.214, 7.953, 20.566], [9.119, 0.552, 24.713], [3.871, 0.226, 22.893], [5.627, 8.248, 24.663], [7.275, 8.216, 20.605], [5.593, 10.374, 18.544], [5.622, 4.361, 23.196], [2.101, 4.074, 21.06], [2.188, 10.368, 19.327], [10.049, 1.468, 16.337], [5.623, 3.684, 18.346], [5.613, 0.552, 24.71], [3.657, 3.73, 19.039], [1.798, 1.599, 20.276], [7.366, 1.698, 24.295], [6.657, 5.475, 18.656], [9.118, 9.611, 23.186], [8.828, 6.951, 20.325], [9.125, 5.804, 24.717], [3.876, 2.948, 22.706], [0.665, 9.069, 18.915], [3.874, 5.474, 22.903], [4.252, 7.74, 20.669], [3.963, 6.471, 19.046], [4.116, 0.797, 19.683], [3.67, 7.278, 16.576], [9.109, 2.995, 24.67], [7.364, 2.945, 22.71], [2.12, 9.616, 23.179], [5.679, 3.072, 20.571], [0.368, 5.473, 22.902], [3.687, 2.527, 20.611], [0.484, 6.424, 19.134], [0.26, 2.859, 20.636], [9.07, 4.046, 21.005], [9.911, 4.9, 17.058], [5.102, 4.742, 16.807], [2.324, 5.446, 19.47], [5.517, 9.392, 21.104], [0.366, 8.197, 22.702], [7.374, 6.952, 24.294], [4.593, 8.935, 13.648], [7.376, 8.196, 22.704], [0.118, 1.935, 14.222], [7.751, 3.27, 10.651], [8.903, 3.506, 10.25], [0.448, 7.576, 17.172], [9.563, 2.917, 12.492], [7.908, 1.53, 17.047], [2.32, 1.874, 16.512], [6.693, 3.75, 10.019], [8.919, 7.977, 16.986], [2.201, 9.421, 21.024], [7.759, 3.063, 18.739], [8.323, 9.045, 14.633], [6.007, 8.326, 18.856], [2.038, 1.323, 17.502], [0.917, 6.891, 12.065], [9.76, 1.858, 15.15], [2.258, 6.87, 20.88], [3.23, 7.516, 13.406], [8.719, 5.208, 19.088], [3.597, 9.5, 18.022], [7.136, 10.0, 16.884], [0.481, 4.56, 17.633]]}, "structure_after_r2SCAN": {"cell_angstrom": [10.5, 10.5, 30.0], "elements": "O O O O O O Si Si Si O O O Si O Si Si Si Si O O O O O Si O O O Si O O Si O O O Si O O O Si O O Si O O O O O Si Si O Si O O O O O Si O O Si O Si O Si Si Si O O Si O O O O Hf Hf O Hf Hf O O Hf O O O Hf O O O O O O O Hf O Hf O O O O O Hf Hf O O O Hf Hf Hf O Hf O Hf O O O Hf O Hf O O O O O Hf O O O O O Hf O O Hf O Hf O O O Hf O O Hf Hf O O C O Dy Dy Dy C O O O O O O O O C O O Dy O O C", "tags": "1100110000001101000110000111010110110110110000010000101110000101010101111222211212222121212221212122212221121111211212122121111222121111111122121111111111111111111111", "positions_angstrom": [[1.361, 3.004, 11.369], [3.134, 4.592, 10.149], [2.245, 6.961, 6.068], [9.739, 0.756, 5.281], [7.005, 7.245, 15.625], [7.746, 10.276, 9.709], [4.377, 3.445, 6.849], [8.325, 4.834, 6.629], [2.793, 5.748, 6.996], [3.972, 4.904, 6.217], [1.731, 2.239, 8.919], [9.006, 8.667, 5.609], [3.789, 8.5, 16.336], [6.228, 1.416, 17.218], [6.05, 4.673, 8.857], [8.206, 8.761, 12.911], [5.438, 9.182, 6.685], [8.047, 7.608, 6.406], [8.058, 1.578, 7.052], [2.393, 0.61, 10.773], [8.861, 7.397, 12.372], [2.16, 9.079, 7.818], [0.265, 2.458, 6.858], [9.608, 6.411, 8.64], [4.755, 3.789, 8.409], [7.527, 2.56, 11.685], [2.773, 4.984, 12.607], [8.153, 8.339, 15.88], [3.973, 8.956, 6.01], [9.794, 4.947, 12.6], [6.451, 1.424, 6.93], [3.975, 0.06, 12.816], [3.889, 2.528, 11.677], [10.213, 9.863, 7.488], [9.246, 10.295, 10.469], [10.19, 1.208, 10.588], [1.187, 9.284, 5.411], [5.456, 5.963, 9.62], [3.877, 0.888, 11.448], [9.506, 5.06, 7.742], [9.569, 6.174, 10.224], [2.842, 3.778, 11.517], [5.422, 9.258, 8.328], [1.712, 4.614, 7.468], [3.032, 2.526, 6.735], [6.487, 8.022, 6.279], [5.645, 2.652, 6.217], [3.823, 6.018, 9.755], [9.346, 2.083, 6.192], [3.34, 6.514, 8.308], [2.411, 8.58, 6.282], [6.914, 4.845, 7.476], [2.247, 8.784, 16.078], [8.411, 7.38, 8.015], [10.465, 9.369, 9.868], [6.582, 8.757, 12.801], [1.26, 1.692, 10.357], [0.404, 7.352, 8.412], [8.251, 6.157, 5.692], [1.647, 2.975, 7.49], [6.047, 0.08, 6.126], [2.56, 6.611, 12.286], [5.942, 1.275, 8.462], [9.936, 6.323, 11.823], [10.173, 9.781, 5.867], [6.101, 10.426, 9.334], [8.738, 3.546, 5.708], [8.887, 9.959, 12.004], [0.667, 8.96, 8.432], [5.101, 0.226, 10.574], [3.363, 7.028, 10.908], [4.747, 9.435, 15.395], [3.408, 2.066, 15.063], [2.621, 3.996, 22.722], [9.618, 3.989, 22.728], [0.869, -0.146, 22.43], [0.874, 6.579, 23.823], [5.908, 6.243, 16.97], [7.65, 0.274, 19.233], [7.872, 5.104, 22.443], [8.153, 1.931, 20.172], [7.872, -0.145, 22.437], [6.123, 5.435, 24.254], [0.853, 2.576, 22.239], [4.37, 1.326, 23.823], [8.968, 2.007, 14.665], [2.619, 0.186, 24.24], [9.582, 8.833, 20.651], [6.118, 2.624, 24.207], [9.983, 1.133, 20.068], [2.629, 7.879, 24.186], [4.388, 7.828, 22.235], [0.865, 1.327, 23.822], [6.245, 6.423, 20.71], [4.379, 6.581, 23.822], [0.941, 3.456, 18.24], [9.624, 7.876, 24.2], [2.16, 4.711, 16.855], [2.625, 5.439, 24.246], [2.612, 2.626, 24.189], [6.124, 9.241, 22.718], [0.676, 7.576, 20.124], [9.62, 0.181, 24.248], [4.373, -0.145, 22.428], [6.129, 7.877, 24.198], [7.761, 7.678, 20.162], [6.124, 9.994, 18.329], [6.124, 3.99, 22.731], [2.6, 3.738, 20.594], [2.63, 10.017, 18.911], [10.553, 1.212, 16.015], [6.135, 3.339, 17.907], [6.115, 0.181, 24.246], [4.162, 3.39, 18.571], [2.289, 1.262, 19.831], [7.868, 1.327, 23.83], [7.188, 5.16, 18.232], [9.62, 9.24, 22.721], [9.349, 6.49, 19.935], [9.627, 5.434, 24.252], [4.378, 2.576, 22.242], [1.091, 8.733, 18.521], [4.376, 5.103, 22.438], [4.69, 7.424, 20.154], [4.475, 6.084, 18.579], [4.578, 0.483, 19.274], [4.187, 6.975, 16.138], [9.611, 2.624, 24.206], [7.866, 2.574, 22.245], [2.622, 9.245, 22.715], [6.182, 2.792, 20.147], [0.87, 5.102, 22.437], [4.187, 2.21, 20.152], [0.975, 6.085, 18.647], [0.772, 2.521, 20.165], [9.576, 3.702, 20.529], [10.457, 4.546, 16.551], [5.664, 4.387, 16.347], [2.826, 5.081, 18.989], [6.028, 9.064, 20.562], [0.868, 7.826, 22.237], [7.876, 6.581, 23.829], [4.744, 8.929, 13.516], [7.878, 7.825, 22.24], [0.558, 1.874, 13.92], [7.761, 3.26, 10.645], [8.911, 3.51, 10.241], [0.936, 7.263, 16.756], [9.625, 2.89, 12.469], [8.4, 1.14, 16.773], [3.108, 1.522, 16.026], [6.699, 3.758, 10.025], [9.407, 7.657, 16.624], [2.705, 9.066, 20.582], [8.272, 2.771, 18.298], [8.64, 9.011, 14.451], [6.564, 7.905, 18.439], [2.804, 0.993, 17.025], [0.977, 6.886, 12.054], [10.247, 1.681, 14.871], [2.747, 6.516, 20.39], [3.315, 7.553, 13.35], [9.266, 4.842, 18.564], [4.127, 8.93, 17.931], [7.585, 9.64, 16.713], [1.025, 4.216, 17.136]]}, "notes_on_the_results": {"known_limit": "Where our DFT code holds a lanthanide's 4f shell in the core, it uses pslibrary's PAW files with an added f projector. That projector was set by agreement with VASP, so a repeat in VASP isn't wholly independent. "}, "run_times": ["melt and quench of 2 cells with the learned potential PET-MAD, 64 runs (166 atoms): 3,417 to 6,874 s each on 4 vCPUs (AMD EPYC, Intel Xeon).", "r²SCAN relaxation in our DFT code, 124 runs (166 atoms): 164 to 922 s each on 16 vCPUs (AMD EPYC, Intel Xeon).", "HSE06 single point in our DFT code, 4 runs (166 atoms): 474 to 797 s each on 16 vCPUs (AMD EPYC, Intel Xeon)."]}